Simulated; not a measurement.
{"material": "amorphous Sr₀.₅Ti₀.₅O₀.₉₁N₀.₃₉ on GaN", "family": "amorphous insulators on GaN and silicon carbide", "design": {"channel": "GaN", "host": "Ti", "guest": "Sr", "share": 0.5, "nitrogen": 0.3}, "what": "one periodic stack of amorphous Sr₀.₅Ti₀.₅O₀.₉₁N₀.₃₉ and GaN(0001), with two interfaces", "formula": "Ga120Sr25Ti25H18N142O51", "method": "Quenched from the melt with the learned potential PET-MAD, and partly relaxed in r²SCAN with the channel's inner planes held. The barriers use this stack's line-up, HSE06 edges for the channel, and dielectric-dependent PBE0 edges for the vibrating glass. The channel is two mirrored halves, whose backs are capped with hydrogen and face each other across a gap.", "check_against_measurements": {"summary": "Barriers for holes were compared with 18 photoemission values from three groups, mostly of simple oxides on GaN. A change of insulator within one group's values was 0.63 eV off, against 1.03 eV for predicting no change, but among the metal oxides alone it was hardly better than predicting no change. Barriers for electrons failed the same check (1.6 eV off, no better than no change), and oxynitrides, the interface's own dipole and the other properties are unchecked.", "properties": {"barrier for holes": {"bar": "missed, with an error in a change of 0.63 eV, where 0.5 was allowed and predicting no change gives 1.03", "least_change_taken_as_resolved": "0.65 eV"}}, "failed": {"barrier for electrons": "an error in a change of 1.63 eV, against a bar of 0.50 and 1.60 for predicting no change"}}, "known_limit": "Against 12 measured cases on GaN and SiC, ten of this method's conduction edges were within about 0.8 eV, as often high as low. MgO's was about 3 eV too low, and that of an oxide of Al and Ti 1.5 eV too high. So a change in the barrier for electrons between insulators was no better than predicting none.", "caveats": ["By our own rule, a cell is partly crystallised if its cations' strongest Bragg peak is over half a perfect crystal's. Glassy ones have 0.15 to 0.4 of it, and some lie between.", "The hybrid's gaps of these glasses can miss those of real films by about 2 eV either way. Silica's is 9.9 eV against a measured 8.9 (Afanas'ev and Stesmans, 2000), and MgO's barriers on GaN are 2.3 eV for holes and 0.1 for electrons, against a measured 1.2 and 2.8 (Supardan and colleagues, 2019)."], "against_photoemission": "This very pair wasn't compared. In the check's TiO₂ on GaN, the insulator's conduction edge over the channel's valence edge is 0.53 eV above one group's measured value, and the barrier for holes is 0.34 eV above one group's measured value. Nitrogen moves the valence edge, and this design may miss by another amount.", "quench_ps": 13.8, "partly_crystallised": false, "strongest_bragg_peak_of_the_cations": 0.303, "barriers_ev": {"electrons": 1.421, "holes": -0.425}, "r2scan_gap_at_one_k_point_ev": 0.659, "largest_force_left_ev_angstrom": 0.125, "structure_from_learned_potential": {"lattice_angstrom": [[9.567, 5.524, 0.0], [-9.567, 5.524, 0.0], [0.0, 0.0, 49.675]], "sites_fractional": [["Ga", 0.002, 0.5026, 0.5627], ["Ga", 0.1703, 0.836, 0.5641], ["Ga", 0.9993, 0.0021, 0.566], ["Ga", 0.1646, 0.332, 0.5646], ["Ga", 0.3341, 0.6657, 0.5663], ["Ga", 0.3322, 0.1728, 0.5627], ["Ga", 0.5043, 0.5026, 0.5635], ["Ga", 0.6697, 0.8365, 0.5666], ["Ga", 0.5056, 0.0083, 0.5669], ["Ga", 0.6655, 0.3344, 0.5622], ["Ga", 0.8359, 0.6699, 0.5644], ["Ga", 0.8321, 0.1693, 0.5666], ["N", 0.171, 0.6702, 0.5519], ["N", 0.3374, 0.0054, 0.5526], ["N", 0.1649, 0.1677, 0.5511], ["N", 0.334, 0.4997, 0.5523], ["N", 0.4995, 0.8374, 0.5539], ["N", 0.4991, 0.3349, 0.5505], ["N", 0.6697, 0.67, 0.5518], ["N", 0.8344, 0.0049, 0.5527], ["N", 0.6677, 0.168, 0.5516], ["N", 0.8345, 0.5025, 0.5514], ["N", 0.0027, 0.8358, 0.5525], ["N", 0.9993, 0.3331, 0.5517], ["Ga", 0.1681, 0.6674, 0.5124], ["Ga", 0.3347, 0.0007, 0.5127], ["Ga", 0.1658, 0.1666, 0.5122], ["Ga", 0.3331, 0.4999, 0.5127], ["Ga", 0.5001, 0.834, 0.5137], ["Ga", 0.4996, 0.3336, 0.5116], ["Ga", 0.6672, 0.6677, 0.5125], ["Ga", 0.8335, 0.0008, 0.5133], ["Ga", 0.667, 0.1658, 0.5124], ["Ga", 0.8337, 0.5008, 0.512], ["Ga", 0.0004, 0.8341, 0.5127], ["Ga", 0.9994, 0.3322, 0.5125], ["N", 0.0, 0.5, 0.4997], ["N", 0.1667, 0.8333, 0.4997], ["N", 0.0, 0.0, 0.4997], ["N", 0.1667, 0.3333, 0.4997], ["N", 0.3333, 0.6667, 0.4997], ["N", 0.3333, 0.1667, 0.4997], ["N", 0.5, 0.5, 0.4997], ["N", 0.6667, 0.8333, 0.4997], ["N", 0.5, 0.0, 0.4997], ["N", 0.6667, 0.3333, 0.4997], ["N", 0.8333, 0.6667, 0.4997], ["N", 0.8333, 0.1667, 0.4997], ["Ga", 0.0, 0.5, 0.4603], ["Ga", 0.1667, 0.8333, 0.4603], ["Ga", 0.0, 0.0, 0.4603], ["Ga", 0.1667, 0.3333, 0.4603], ["Ga", 0.3333, 0.6667, 0.4603], ["Ga", 0.3333, 0.1667, 0.4603], ["Ga", 0.5, 0.5, 0.4603], ["Ga", 0.6667, 0.8333, 0.4603], ["Ga", 0.5, 0.0, 0.4603], ["Ga", 0.6667, 0.3333, 0.4603], ["Ga", 0.8333, 0.6667, 0.4603], ["Ga", 0.8333, 0.1667, 0.4603], ["N", 0.1667, 0.6667, 0.4474], ["N", 0.3333, 1.0, 0.4474], ["N", 0.1667, 0.1667, 0.4474], ["N", 0.3333, 0.5, 0.4474], ["N", 0.5, 0.8333, 0.4474], ["N", 0.5, 0.3333, 0.4474], ["N", 0.6667, 0.6667, 0.4474], ["N", 0.8333, 1.0, 0.4474], ["N", 0.6667, 0.1667, 0.4474], ["N", 0.8333, 0.5, 0.4474], ["N", 0.0, 0.8333, 0.4474], ["N", 1.0, 0.3333, 0.4474], ["Ga", 0.1667, 0.6667, 0.408], ["Ga", 0.3333, 1.0, 0.408], ["Ga", 0.1667, 0.1667, 0.408], ["Ga", 0.3333, 0.5, 0.408], ["Ga", 0.5, 0.8333, 0.408], ["Ga", 0.5, 0.3333, 0.408], ["Ga", 0.6667, 0.6667, 0.408], ["Ga", 0.8333, 1.0, 0.408], ["Ga", 0.6667, 0.1667, 0.408], ["Ga", 0.8333, 0.5, 0.408], ["Ga", 0.0, 0.8333, 0.408], ["Ga", 1.0, 0.3333, 0.408], ["N", 0.0, 0.5, 0.3951], ["N", 0.1667, 0.8333, 0.3951], ["N", 0.0, 0.0, 0.3951], ["N", 0.1667, 0.3333, 0.3951], ["N", 0.3333, 0.6667, 0.3951], ["N", 0.3333, 0.1667, 0.3951], ["N", 0.5, 0.5, 0.3951], ["N", 0.6667, 0.8333, 0.3951], ["N", 0.5, 0.0, 0.3951], ["N", 0.6667, 0.3333, 0.3951], ["N", 0.8333, 0.6667, 0.3951], ["N", 0.8333, 0.1667, 0.3951], ["Ga", 0.0, 0.5, 0.3557], ["Ga", 0.1667, 0.8333, 0.3557], ["Ga", 0.0, 0.0, 0.3557], ["Ga", 0.1667, 0.3333, 0.3557], ["Ga", 0.3333, 0.6667, 0.3557], ["Ga", 0.3333, 0.1667, 0.3557], ["Ga", 0.5, 0.5, 0.3557], ["Ga", 0.6667, 0.8333, 0.3557], ["Ga", 0.5, 0.0, 0.3557], ["Ga", 0.6667, 0.3333, 0.3557], ["Ga", 0.8333, 0.6667, 0.3557], ["Ga", 0.8333, 0.1667, 0.3557], ["N", 0.1667, 0.6667, 0.3428], ["N", 0.3333, 1.0, 0.3428], ["N", 0.1667, 0.1667, 0.3428], ["N", 0.3333, 0.5, 0.3428], ["N", 0.5, 0.8333, 0.3428], ["N", 0.5, 0.3333, 0.3428], ["N", 0.6667, 0.6667, 0.3428], ["N", 0.8333, 1.0, 0.3428], ["N", 0.6667, 0.1667, 0.3428], ["N", 0.8333, 0.5, 0.3428], ["N", 0.0, 0.8333, 0.3428], ["N", 1.0, 0.3333, 0.3428], ["H", 0.3333, 1.0, 0.3223], ["H", 0.1667, 0.1667, 0.3223], ["H", 0.3333, 0.5, 0.3223], ["H", 0.5, 0.8333, 0.3223], ["H", 0.6667, 0.6667, 0.3223], ["H", 0.6667, 0.1667, 0.3223], ["H", 0.8333, 0.5, 0.3223], ["H", 0.0, 0.8333, 0.3223], ["H", 1.0, 0.3333, 0.3223], ["Ga", 0.0024, 0.5012, 0.0003], ["Ga", 0.1692, 0.8332, 0.0018], ["Ga", 0.0113, 0.9971, 0.9957], ["Ga", 0.1701, 0.3357, 0.9974], ["Ga", 0.3296, 0.6659, 0.0013], ["Ga", 0.3356, 0.1615, 0.9975], ["Ga", 0.4966, 0.4971, 0.997], ["Ga", 0.6682, 0.8319, 0.0076], ["Ga", 0.5036, 0.0031, 0.998], ["Ga", 0.6679, 0.3317, 0.0075], ["Ga", 0.83, 0.6645, 0.9976], ["Ga", 0.837, 0.1672, 0.9995], ["N", 0.1647, 0.6656, 0.0147], ["N", 0.339, 0.0014, 0.0131], ["N", 0.171, 0.1674, 0.0104], ["N", 0.3326, 0.4994, 0.0126], ["N", 0.5019, 0.8366, 0.0126], ["N", 0.4991, 0.3308, 0.012], ["N", 0.6624, 0.6616, 0.0131], ["N", 0.8404, 0.9992, 0.0109], ["N", 0.6708, 0.1653, 0.0136], ["N", 0.8341, 0.5009, 0.013], ["N", 0.9975, 0.8294, 0.0123], ["N", 0.0029, 0.3329, 0.0127], ["Ga", 0.1662, 0.6666, 0.053], ["Ga", 0.3343, 0.0009, 0.0521], ["Ga", 0.1672, 0.1671, 0.0508], ["Ga", 0.3326, 0.4991, 0.0517], ["Ga", 0.4981, 0.8338, 0.0529], ["Ga", 0.4972, 0.3328, 0.0524], ["Ga", 0.6659, 0.6633, 0.0527], ["Ga", 0.8373, 0.0022, 0.0523], ["Ga", 0.6671, 0.1646, 0.0531], ["Ga", 0.8359, 0.5024, 0.0529], ["Ga", 0.9994, 0.8332, 0.0516], ["Ga", 0.0017, 0.3341, 0.0519], ["N", 0.0, 0.5, 0.0652], ["N", 0.1667, 0.8333, 0.0652], ["N", 0.0, 0.0, 0.0652], ["N", 0.1667, 0.3333, 0.0652], ["N", 0.3333, 0.6667, 0.0652], ["N", 0.3333, 0.1667, 0.0652], ["N", 0.5, 0.5, 0.0652], ["N", 0.6667, 0.8333, 0.0652], ["N", 0.5, 0.0, 0.0652], ["N", 0.6667, 0.3333, 0.0652], ["N", 0.8333, 0.6667, 0.0652], ["N", 0.8333, 0.1667, 0.0652], ["Ga", 0.0, 0.5, 0.1046], ["Ga", 0.1667, 0.8333, 0.1046], ["Ga", 0.0, 0.0, 0.1046], ["Ga", 0.1667, 0.3333, 0.1046], ["Ga", 0.3333, 0.6667, 0.1046], ["Ga", 0.3333, 0.1667, 0.1046], ["Ga", 0.5, 0.5, 0.1046], ["Ga", 0.6667, 0.8333, 0.1046], ["Ga", 0.5, 0.0, 0.1046], ["Ga", 0.6667, 0.3333, 0.1046], ["Ga", 0.8333, 0.6667, 0.1046], ["Ga", 0.8333, 0.1667, 0.1046], ["N", 0.1667, 0.6667, 0.1175], ["N", 0.3333, 1.0, 0.1175], ["N", 0.1667, 0.1667, 0.1175], ["N", 0.3333, 0.5, 0.1175], ["N", 0.5, 0.8333, 0.1175], ["N", 0.5, 0.3333, 0.1175], ["N", 0.6667, 0.6667, 0.1175], ["N", 0.8333, 1.0, 0.1175], ["N", 0.6667, 0.1667, 0.1175], ["N", 0.8333, 0.5, 0.1175], ["N", 0.0, 0.8333, 0.1175], ["N", 1.0, 0.3333, 0.1175], ["Ga", 0.1667, 0.6667, 0.1568], ["Ga", 0.3333, 1.0, 0.1568], ["Ga", 0.1667, 0.1667, 0.1568], ["Ga", 0.3333, 0.5, 0.1568], ["Ga", 0.5, 0.8333, 0.1568], ["Ga", 0.5, 0.3333, 0.1568], ["Ga", 0.6667, 0.6667, 0.1568], ["Ga", 0.8333, 1.0, 0.1568], ["Ga", 0.6667, 0.1667, 0.1568], ["Ga", 0.8333, 0.5, 0.1568], ["Ga", 0.0, 0.8333, 0.1568], ["Ga", 1.0, 0.3333, 0.1568], ["N", 0.0, 0.5, 0.1697], ["N", 0.1667, 0.8333, 0.1697], ["N", 0.0, 0.0, 0.1697], ["N", 0.1667, 0.3333, 0.1697], ["N", 0.3333, 0.6667, 0.1697], ["N", 0.3333, 0.1667, 0.1697], ["N", 0.5, 0.5, 0.1697], ["N", 0.6667, 0.8333, 0.1697], ["N", 0.5, 0.0, 0.1697], ["N", 0.6667, 0.3333, 0.1697], ["N", 0.8333, 0.6667, 0.1697], ["N", 0.8333, 0.1667, 0.1697], ["Ga", 0.0, 0.5, 0.2091], ["Ga", 0.1667, 0.8333, 0.2091], ["Ga", 0.0, 0.0, 0.2091], ["Ga", 0.1667, 0.3333, 0.2091], ["Ga", 0.3333, 0.6667, 0.2091], ["Ga", 0.3333, 0.1667, 0.2091], ["Ga", 0.5, 0.5, 0.2091], ["Ga", 0.6667, 0.8333, 0.2091], ["Ga", 0.5, 0.0, 0.2091], ["Ga", 0.6667, 0.3333, 0.2091], ["Ga", 0.8333, 0.6667, 0.2091], ["Ga", 0.8333, 0.1667, 0.2091], ["N", 0.1667, 0.6667, 0.222], ["N", 0.3333, 1.0, 0.222], ["N", 0.1667, 0.1667, 0.222], ["N", 0.3333, 0.5, 0.222], ["N", 0.5, 0.8333, 0.222], ["N", 0.5, 0.3333, 0.222], ["N", 0.6667, 0.6667, 0.222], ["N", 0.8333, 1.0, 0.222], ["N", 0.6667, 0.1667, 0.222], ["N", 0.8333, 0.5, 0.222], ["N", 0.0, 0.8333, 0.222], ["N", 1.0, 0.3333, 0.222], ["H", 0.3333, 1.0, 0.2426], ["H", 0.1667, 0.1667, 0.2426], ["H", 0.3333, 0.5, 0.2426], ["H", 0.5, 0.8333, 0.2426], ["H", 0.6667, 0.6667, 0.2426], ["H", 0.6667, 0.1667, 0.2426], ["H", 0.8333, 0.5, 0.2426], ["H", 0.0, 0.8333, 0.2426], ["H", 1.0, 0.3333, 0.2426], ["N", 0.5127, 0.0521, 0.607], ["Ti", 0.6851, 0.5161, 0.6197], ["N", 0.0351, 0.7518, 0.9235], ["O", 0.1505, 0.3335, 0.9594], ["O", 0.7023, 0.1916, 0.6628], ["O", 0.9528, 0.1537, 0.7759], ["N", 0.8458, 0.8907, 0.8846], ["O", 0.0237, 0.5095, 0.5997], ["Ti", 0.1462, 0.1572, 0.6208], ["O", 0.338, 0.6395, 0.6036], ["N", 0.8254, 0.2105, 0.605], ["O", 0.7762, 0.5157, 0.8798], ["O", 0.3054, 0.0284, 0.651], ["Sr", 0.3077, 0.2905, 0.9302], ["Ti", 0.1476, 0.9899, 0.6724], ["Ti", 0.2607, 0.7843, 0.8276], ["O", 0.0345, 0.3462, 0.7185], ["Ti", 0.3472, 0.4831, 0.6172], ["Sr", 0.1784, 0.3951, 0.7679], ["O", 0.2976, 0.3164, 0.8023], ["O", 0.5054, 0.3213, 0.8542], ["Ti", 0.1574, 0.6712, 0.9461], ["O", 0.6936, 0.1498, 0.802], ["O", 0.645, 0.3382, 0.5992], ["Sr", 0.8293, 0.8523, 0.6362], ["Sr", 0.7106, 0.3607, 0.8256], ["Sr", 0.6395, 0.7315, 0.7434], ["O", 0.3426, 0.1386, 0.9599], ["O", 0.5108, 0.4893, 0.6013], ["N", 0.3109, 0.6733, 0.8058], ["O", 0.1873, 0.1933, 0.7449], ["Sr", 0.6058, 0.7186, 0.8667], ["Sr", 0.2314, 0.0623, 0.8021], ["Ti", 0.3056, 0.1331, 0.7339], ["O", 0.8386, 0.5656, 0.7956], ["Sr", 0.5058, 0.8377, 0.6287], ["O", 0.3421, 0.0443, 0.7594], ["N", 0.861, 0.9644, 0.7269], ["Ti", 0.9492, 0.4418, 0.7295], ["O", 0.4711, 0.6473, 0.7068], ["Sr", 0.3699, 0.0797, 0.8708], ["N", 0.001, 0.1977, 0.8698], ["Ti", 0.4927, 0.7231, 0.8023], ["O", 0.5487, 0.0516, 0.9625], ["Sr", 0.7561, 0.0941, 0.8944], ["O", 0.0782, 0.1019, 0.6581], ["O", 0.5534, 0.8431, 0.7737], ["Ti", 0.0189, 0.0433, 0.875], ["Sr", 0.3182, 0.8123, 0.7609], ["O", 0.7863, 0.643, 0.9625], ["Ti", 0.6364, 0.3866, 0.7429], ["O", 0.9821, 0.4426, 0.8197], ["Sr", 0.5291, 0.4869, 0.6848], ["Ti", 0.0054, 0.3564, 0.6171], ["O", 0.38, 0.7989, 0.6732], ["Sr", 0.215, 0.5284, 0.6844], ["O", 0.0026, 0.9071, 0.7696], ["O", 0.0371, 0.9816, 0.9593], ["O", 0.1512, 0.0506, 0.9037], ["N", 0.7769, 0.4347, 0.6415], ["Sr", 0.0724, 0.4557, 0.876], ["Ti", 0.331, 0.7928, 0.8973], ["O", 0.8373, 0.6593, 0.6025], ["O", 0.3856, 0.9813, 0.8232], ["Ti", 0.9903, 0.3359, 0.9477], ["Sr", 0.995, 0.7512, 0.8747], ["O", 0.4614, 0.4711, 0.962], ["Sr", 0.8916, 0.7923, 0.8099], ["O", 0.3117, 0.1658, 0.6018], ["O", 0.5734, 0.6087, 0.8179], ["N", 0.0173, 0.0167, 0.6035], ["O", 0.6743, 0.8934, 0.6684], ["Ti", 0.8472, 0.3848, 0.6691], ["Sr", 0.0319, 0.669, 0.6328], ["N", 0.0033, 0.3904, 0.6534], ["O", 0.4794, 0.2753, 0.7186], ["Ti", 0.5849, 0.4024, 0.8857], ["O", 0.4431, 0.5544, 0.7717], ["Sr", 0.8057, 0.4853, 0.9318], ["N", 0.22, 0.621, 0.915], ["N", 0.3457, 0.4667, 0.6518], ["N", 0.2154, 0.0023, 0.7065], ["O", 0.9458, 0.53, 0.6966], ["Ti", 0.5284, 0.8209, 0.6923], ["Sr", 0.923, 0.1994, 0.8228], ["Ti", 0.4611, 0.1045, 0.9378], ["O", 0.5083, 0.8154, 0.8982], ["O", 0.196, 0.8416, 0.9655], ["N", 0.2308, 0.7593, 0.8647], ["O", 0.6764, 0.8374, 0.6024], ["Sr", 0.8893, 0.1165, 0.6868], ["O", 0.7058, 0.5601, 0.7278], ["Sr", 0.7146, 0.0882, 0.7568], ["O", 0.0724, 0.9813, 0.8431], ["Ti", 0.0075, 0.58, 0.7945], ["Ti", 0.5781, 0.0259, 0.8273], ["N", 0.7563, 0.3216, 0.7375], ["Ti", 0.9934, 0.0489, 0.7526], ["Ti", 0.1546, 0.928, 0.9344], ["O", 0.5094, 0.508, 0.8981], ["O", 0.203, 0.8517, 0.602], ["N", 0.0045, 0.5037, 0.962], ["Sr", 0.4803, 0.0756, 0.689], ["O", 0.0071, 0.8174, 0.6682], ["N", 0.0627, 0.572, 0.7562], ["Ti", 0.3356, 0.0218, 0.6147], ["O", 0.5629, 0.3686, 0.7781], ["O", 0.6719, 0.6055, 0.6478], ["Sr", 0.9619, 0.7542, 0.7206], ["O", 0.5491, 0.9459, 0.7183], ["Ti", 0.6876, 0.2281, 0.6225], ["Sr", 0.8415, 0.8317, 0.9336], ["O", 0.9241, 0.3356, 0.9147], ["N", 0.3364, 0.9495, 0.9168], ["O", 0.5913, 0.8597, 0.8295], ["N", 0.6399, 0.1296, 0.8562], ["N", 0.1582, 0.325, 0.6042], ["O", 0.8489, 0.1799, 0.9628], ["N", 0.5429, 0.2599, 0.9133], ["Sr", 0.4394, 0.63, 0.9334], ["O", 0.3151, 0.6836, 0.9654], ["Ti", 0.4709, 0.4485, 0.7959], ["N", 0.108, 0.7642, 0.8086]]}, "structure_after_r2scan": {"lattice_angstrom": [[9.567, 5.524, 0.0], [-9.567, 5.524, 0.0], [0.0, 0.0, 49.675]], "sites_fractional": [["Ga", 0.0015, 0.5015, 0.5633], ["Ga", 0.1684, 0.8339, 0.5642], ["Ga", 0.9978, 0.0006, 0.5663], ["Ga", 0.1631, 0.3304, 0.5648], ["Ga", 0.3332, 0.6647, 0.5666], ["Ga", 0.3307, 0.1711, 0.5632], ["Ga", 0.503, 0.5012, 0.5636], ["Ga", 0.6683, 0.8351, 0.567], ["Ga", 0.5033, 0.0065, 0.5671], ["Ga", 0.6636, 0.3328, 0.5624], ["Ga", 0.8346, 0.6683, 0.5647], ["Ga", 0.8303, 0.168, 0.5662], ["N", 0.1699, 0.6687, 0.552], ["N", 0.3351, 0.0039, 0.5526], ["N", 0.1638, 0.1662, 0.5512], ["N", 0.3329, 0.4987, 0.5523], ["N", 0.4984, 0.8359, 0.5538], ["N", 0.4974, 0.3333, 0.5506], ["N", 0.6688, 0.6687, 0.5519], ["N", 0.8331, 0.0032, 0.5527], ["N", 0.6657, 0.1668, 0.5515], ["N", 0.8336, 0.501, 0.5517], ["N", 0.0011, 0.8343, 0.5525], ["N", 0.9984, 0.3325, 0.5517], ["Ga", 0.168, 0.6672, 0.5126], ["Ga", 0.3345, 0.0007, 0.5129], ["Ga", 0.1657, 0.1665, 0.5124], ["Ga", 0.3329, 0.4998, 0.5129], ["Ga", 0.5, 0.834, 0.5139], ["Ga", 0.4993, 0.3334, 0.5118], ["Ga", 0.6672, 0.6677, 0.5127], ["Ga", 0.8332, 0.0006, 0.5134], ["Ga", 0.6666, 0.1657, 0.5125], ["Ga", 0.8337, 0.5006, 0.5124], ["Ga", 0.0001, 0.8339, 0.5129], ["Ga", 0.9994, 0.3323, 0.5126], ["N", 0.0, 0.5, 0.4997], ["N", 0.1667, 0.8333, 0.4997], ["N", 0.0, 0.0, 0.4997], ["N", 0.1667, 0.3333, 0.4997], ["N", 0.3333, 0.6667, 0.4997], ["N", 0.3333, 0.1667, 0.4997], ["N", 0.5, 0.5, 0.4997], ["N", 0.6667, 0.8333, 0.4997], ["N", 0.5, 0.0, 0.4997], ["N", 0.6667, 0.3333, 0.4997], ["N", 0.8333, 0.6667, 0.4997], ["N", 0.8333, 0.1667, 0.4997], ["Ga", 0.0, 0.5, 0.4603], ["Ga", 0.1667, 0.8333, 0.4603], ["Ga", 0.0, 0.0, 0.4603], ["Ga", 0.1667, 0.3333, 0.4603], ["Ga", 0.3333, 0.6667, 0.4603], ["Ga", 0.3333, 0.1667, 0.4603], ["Ga", 0.5, 0.5, 0.4603], ["Ga", 0.6667, 0.8333, 0.4603], ["Ga", 0.5, 0.0, 0.4603], ["Ga", 0.6667, 0.3333, 0.4603], ["Ga", 0.8333, 0.6667, 0.4603], ["Ga", 0.8333, 0.1667, 0.4603], ["N", 0.1667, 0.6667, 0.4474], ["N", 0.3333, 1.0, 0.4474], ["N", 0.1667, 0.1667, 0.4474], ["N", 0.3333, 0.5, 0.4474], ["N", 0.5, 0.8333, 0.4474], ["N", 0.5, 0.3333, 0.4474], ["N", 0.6667, 0.6667, 0.4474], ["N", 0.8333, 1.0, 0.4474], ["N", 0.6667, 0.1667, 0.4474], ["N", 0.8333, 0.5, 0.4474], ["N", 0.0, 0.8333, 0.4474], ["N", 1.0, 0.3333, 0.4474], ["Ga", 0.1667, 0.6667, 0.408], ["Ga", 0.3333, 1.0, 0.408], ["Ga", 0.1667, 0.1667, 0.408], ["Ga", 0.3333, 0.5, 0.408], ["Ga", 0.5, 0.8333, 0.408], ["Ga", 0.5, 0.3333, 0.408], ["Ga", 0.6667, 0.6667, 0.408], ["Ga", 0.8333, 1.0, 0.408], ["Ga", 0.6667, 0.1667, 0.408], ["Ga", 0.8333, 0.5, 0.408], ["Ga", 0.0, 0.8333, 0.408], ["Ga", 1.0, 0.3333, 0.408], ["N", 0.0, 0.5, 0.3951], ["N", 0.1667, 0.8333, 0.3951], ["N", 0.0, 0.0, 0.3951], ["N", 0.1667, 0.3333, 0.3951], ["N", 0.3333, 0.6667, 0.3951], ["N", 0.3333, 0.1667, 0.3951], ["N", 0.5, 0.5, 0.3951], ["N", 0.6667, 0.8333, 0.3951], ["N", 0.5, 0.0, 0.3951], ["N", 0.6667, 0.3333, 0.3951], ["N", 0.8333, 0.6667, 0.3951], ["N", 0.8333, 0.1667, 0.3951], ["Ga", 0.0, 0.5, 0.3557], ["Ga", 0.1667, 0.8333, 0.3557], ["Ga", 0.0, 0.0, 0.3557], ["Ga", 0.1667, 0.3333, 0.3557], ["Ga", 0.3333, 0.6667, 0.3557], ["Ga", 0.3333, 0.1667, 0.3557], ["Ga", 0.5, 0.5, 0.3557], ["Ga", 0.6667, 0.8333, 0.3557], ["Ga", 0.5, 0.0, 0.3557], ["Ga", 0.6667, 0.3333, 0.3557], ["Ga", 0.8333, 0.6667, 0.3557], ["Ga", 0.8333, 0.1667, 0.3557], ["N", 0.1667, 0.6667, 0.3428], ["N", 0.3333, 1.0, 0.3428], ["N", 0.1667, 0.1667, 0.3428], ["N", 0.3333, 0.5, 0.3428], ["N", 0.5, 0.8333, 0.3428], ["N", 0.5, 0.3333, 0.3428], ["N", 0.6667, 0.6667, 0.3428], ["N", 0.8333, 1.0, 0.3428], ["N", 0.6667, 0.1667, 0.3428], ["N", 0.8333, 0.5, 0.3428], ["N", 0.0, 0.8333, 0.3428], ["N", 1.0, 0.3333, 0.3428], ["H", 0.3333, 1.0, 0.3223], ["H", 0.1667, 0.1667, 0.3223], ["H", 0.3333, 0.5, 0.3223], ["H", 0.5, 0.8333, 0.3223], ["H", 0.6667, 0.6667, 0.3223], ["H", 0.6667, 0.1667, 0.3223], ["H", 0.8333, 0.5, 0.3223], ["H", 0.0, 0.8333, 0.3223], ["H", 1.0, 0.3333, 0.3223], ["Ga", 0.0011, 0.5005, 0.0003], ["Ga", 0.1682, 0.8328, 0.0013], ["Ga", 0.0104, 0.9964, 0.9954], ["Ga", 0.1688, 0.3353, 0.9973], ["Ga", 0.3286, 0.6655, 0.0013], ["Ga", 0.3344, 0.1613, 0.9972], ["Ga", 0.495, 0.4959, 0.9967], ["Ga", 0.6674, 0.8318, 0.0073], ["Ga", 0.5027, 0.0038, 0.998], ["Ga", 0.6671, 0.3317, 0.0069], ["Ga", 0.8292, 0.664, 0.9975], ["Ga", 0.8359, 0.1673, 0.9997], ["N", 0.1637, 0.6656, 0.0147], ["N", 0.3377, 0.0012, 0.013], ["N", 0.1701, 0.167, 0.0105], ["N", 0.3317, 0.4991, 0.0127], ["N", 0.5014, 0.837, 0.0126], ["N", 0.4981, 0.3301, 0.012], ["N", 0.6613, 0.6614, 0.013], ["N", 0.8398, 0.9993, 0.0111], ["N", 0.67, 0.1655, 0.0137], ["N", 0.8331, 0.5006, 0.0132], ["N", 0.9971, 0.8293, 0.0123], ["N", 0.0022, 0.3326, 0.013], ["Ga", 0.1659, 0.6666, 0.0528], ["Ga", 0.334, 0.0008, 0.0518], ["Ga", 0.1671, 0.167, 0.0506], ["Ga", 0.3324, 0.4989, 0.0515], ["Ga", 0.498, 0.8339, 0.0526], ["Ga", 0.4971, 0.3326, 0.052], ["Ga", 0.6657, 0.6632, 0.0524], ["Ga", 0.8374, 0.0022, 0.052], ["Ga", 0.667, 0.1649, 0.0529], ["Ga", 0.8355, 0.5022, 0.0526], ["Ga", 0.9993, 0.8331, 0.0513], ["Ga", 0.0017, 0.3341, 0.0518], ["N", 0.0, 0.5, 0.0652], ["N", 0.1667, 0.8333, 0.0652], ["N", 0.0, 0.0, 0.0652], ["N", 0.1667, 0.3333, 0.0652], ["N", 0.3333, 0.6667, 0.0652], ["N", 0.3333, 0.1667, 0.0652], ["N", 0.5, 0.5, 0.0652], ["N", 0.6667, 0.8333, 0.0652], ["N", 0.5, 0.0, 0.0652], ["N", 0.6667, 0.3333, 0.0652], ["N", 0.8333, 0.6667, 0.0652], ["N", 0.8333, 0.1667, 0.0652], ["Ga", 0.0, 0.5, 0.1046], ["Ga", 0.1667, 0.8333, 0.1046], ["Ga", 0.0, 0.0, 0.1046], ["Ga", 0.1667, 0.3333, 0.1046], ["Ga", 0.3333, 0.6667, 0.1046], ["Ga", 0.3333, 0.1667, 0.1046], ["Ga", 0.5, 0.5, 0.1046], ["Ga", 0.6667, 0.8333, 0.1046], ["Ga", 0.5, 0.0, 0.1046], ["Ga", 0.6667, 0.3333, 0.1046], ["Ga", 0.8333, 0.6667, 0.1046], ["Ga", 0.8333, 0.1667, 0.1046], ["N", 0.1667, 0.6667, 0.1175], ["N", 0.3333, 1.0, 0.1175], ["N", 0.1667, 0.1667, 0.1175], ["N", 0.3333, 0.5, 0.1175], ["N", 0.5, 0.8333, 0.1175], ["N", 0.5, 0.3333, 0.1175], ["N", 0.6667, 0.6667, 0.1175], ["N", 0.8333, 1.0, 0.1175], ["N", 0.6667, 0.1667, 0.1175], ["N", 0.8333, 0.5, 0.1175], ["N", 0.0, 0.8333, 0.1175], ["N", 1.0, 0.3333, 0.1175], ["Ga", 0.1667, 0.6667, 0.1568], ["Ga", 0.3333, 1.0, 0.1568], ["Ga", 0.1667, 0.1667, 0.1568], ["Ga", 0.3333, 0.5, 0.1568], ["Ga", 0.5, 0.8333, 0.1568], ["Ga", 0.5, 0.3333, 0.1568], ["Ga", 0.6667, 0.6667, 0.1568], ["Ga", 0.8333, 1.0, 0.1568], ["Ga", 0.6667, 0.1667, 0.1568], ["Ga", 0.8333, 0.5, 0.1568], ["Ga", 0.0, 0.8333, 0.1568], ["Ga", 1.0, 0.3333, 0.1568], ["N", 0.0, 0.5, 0.1697], ["N", 0.1667, 0.8333, 0.1697], ["N", 0.0, 0.0, 0.1697], ["N", 0.1667, 0.3333, 0.1697], ["N", 0.3333, 0.6667, 0.1697], ["N", 0.3333, 0.1667, 0.1697], ["N", 0.5, 0.5, 0.1697], ["N", 0.6667, 0.8333, 0.1697], ["N", 0.5, 0.0, 0.1697], ["N", 0.6667, 0.3333, 0.1697], ["N", 0.8333, 0.6667, 0.1697], ["N", 0.8333, 0.1667, 0.1697], ["Ga", 0.0, 0.5, 0.2091], ["Ga", 0.1667, 0.8333, 0.2091], ["Ga", 0.0, 0.0, 0.2091], ["Ga", 0.1667, 0.3333, 0.2091], ["Ga", 0.3333, 0.6667, 0.2091], ["Ga", 0.3333, 0.1667, 0.2091], ["Ga", 0.5, 0.5, 0.2091], ["Ga", 0.6667, 0.8333, 0.2091], ["Ga", 0.5, 0.0, 0.2091], ["Ga", 0.6667, 0.3333, 0.2091], ["Ga", 0.8333, 0.6667, 0.2091], ["Ga", 0.8333, 0.1667, 0.2091], ["N", 0.1667, 0.6667, 0.222], ["N", 0.3333, 1.0, 0.222], ["N", 0.1667, 0.1667, 0.222], ["N", 0.3333, 0.5, 0.222], ["N", 0.5, 0.8333, 0.222], ["N", 0.5, 0.3333, 0.222], ["N", 0.6667, 0.6667, 0.222], ["N", 0.8333, 1.0, 0.222], ["N", 0.6667, 0.1667, 0.222], ["N", 0.8333, 0.5, 0.222], ["N", 0.0, 0.8333, 0.222], ["N", 1.0, 0.3333, 0.222], ["H", 0.3333, 1.0, 0.2426], ["H", 0.1667, 0.1667, 0.2426], ["H", 0.3333, 0.5, 0.2426], ["H", 0.5, 0.8333, 0.2426], ["H", 0.6667, 0.6667, 0.2426], ["H", 0.6667, 0.1667, 0.2426], ["H", 0.8333, 0.5, 0.2426], ["H", 0.0, 0.8333, 0.2426], ["H", 1.0, 0.3333, 0.2426], ["N", 0.5061, 0.0449, 0.6066], ["Ti", 0.6829, 0.5108, 0.6196], ["N", 0.0349, 0.7457, 0.9228], ["O", 0.1447, 0.3313, 0.9599], ["O", 0.6895, 0.1829, 0.6613], ["O", 0.9309, 0.1253, 0.7777], ["N", 0.8279, 0.8946, 0.886], ["O", 0.0237, 0.506, 0.6002], ["Ti", 0.1418, 0.152, 0.6212], ["O", 0.337, 0.6388, 0.6037], ["N", 0.8208, 0.2045, 0.6043], ["O", 0.7484, 0.5466, 0.8852], ["O", 0.3011, 0.0209, 0.6513], ["Sr", 0.2927, 0.281, 0.9301], ["Ti", 0.1412, 0.98, 0.6727], ["Ti", 0.2388, 0.7654, 0.8276], ["O", 0.0252, 0.3352, 0.7192], ["Ti", 0.3441, 0.4803, 0.617], ["Sr", 0.1496, 0.3754, 0.7725], ["O", 0.282, 0.2988, 0.8037], ["O", 0.5106, 0.3208, 0.854], ["Ti", 0.1528, 0.6667, 0.9465], ["O", 0.6584, 0.1205, 0.7993], ["O", 0.6373, 0.3319, 0.5991], ["Sr", 0.8239, 0.8459, 0.6369], ["Sr", 0.6832, 0.3316, 0.8198], ["Sr", 0.6301, 0.7124, 0.7439], ["O", 0.3391, 0.1366, 0.9599], ["O", 0.5086, 0.4875, 0.6011], ["N", 0.2992, 0.6662, 0.8049], ["O", 0.169, 0.1733, 0.7472], ["Sr", 0.5973, 0.7119, 0.867], ["Sr", 0.2012, 0.0383, 0.8026], ["Ti", 0.2907, 0.1204, 0.7351], ["O", 0.8141, 0.546, 0.7924], ["Sr", 0.5034, 0.8355, 0.6296], ["O", 0.3193, 0.0234, 0.7599], ["N", 0.8442, 0.9526, 0.7275], ["Ti", 0.9384, 0.4319, 0.7283], ["O", 0.4642, 0.6377, 0.7068], ["Sr", 0.3818, 0.0819, 0.8703], ["N", 0.992, 0.1913, 0.8692], ["Ti", 0.4791, 0.7058, 0.8014], ["O", 0.5467, 0.0543, 0.9627], ["Sr", 0.75, 0.0873, 0.8937], ["O", 0.0766, 0.0964, 0.6582], ["O", 0.5422, 0.8238, 0.7727], ["Ti", 0.0036, 0.0337, 0.8747], ["Sr", 0.3156, 0.8004, 0.7585], ["O", 0.7815, 0.6386, 0.9628], ["Ti", 0.6239, 0.3719, 0.742], ["O", 0.9619, 0.4095, 0.8099], ["Sr", 0.5232, 0.4788, 0.685], ["Ti", 0.0003, 0.3489, 0.617], ["O", 0.3688, 0.7828, 0.6729], ["Sr", 0.2082, 0.5161, 0.685], ["O", 0.9752, 0.8784, 0.7696], ["O", 0.0331, 0.9797, 0.9594], ["O", 0.1335, 0.0351, 0.9037], ["N", 0.7798, 0.4288, 0.6402], ["Sr", 0.0944, 0.4449, 0.8771], ["Ti", 0.3207, 0.7852, 0.8974], ["O", 0.8346, 0.6561, 0.6026], ["O", 0.3621, 0.9637, 0.8244], ["Ti", 0.985, 0.3341, 0.9474], ["Sr", 0.9892, 0.7456, 0.8732], ["O", 0.4551, 0.4651, 0.9619], ["Sr", 0.8593, 0.7657, 0.8101], ["O", 0.3072, 0.1605, 0.602], ["O", 0.5579, 0.5901, 0.8168], ["N", 0.0124, 0.0118, 0.6039], ["O", 0.6664, 0.8877, 0.6694], ["Ti", 0.8409, 0.372, 0.6683], ["Sr", 0.0289, 0.6643, 0.6336], ["N", 0.9969, 0.3706, 0.6536], ["O", 0.4649, 0.2625, 0.7188], ["Ti", 0.5646, 0.4042, 0.8864], ["O", 0.4187, 0.5335, 0.7714], ["Sr", 0.8017, 0.4839, 0.9309], ["N", 0.216, 0.6152, 0.9162], ["N", 0.3415, 0.4607, 0.6515], ["N", 0.2021, 0.9909, 0.7071], ["O", 0.94, 0.5173, 0.6947], ["Ti", 0.5173, 0.8108, 0.6928], ["Sr", 0.8864, 0.167, 0.8238], ["Ti", 0.4584, 0.1054, 0.9376], ["O", 0.4961, 0.8072, 0.8975], ["O", 0.1899, 0.8378, 0.9653], ["N", 0.2184, 0.7353, 0.8649], ["O", 0.6735, 0.8349, 0.6028], ["Sr", 0.8886, 0.1075, 0.6887], ["O", 0.6945, 0.5444, 0.7267], ["Sr", 0.702, 0.0705, 0.7556], ["O", 0.0374, 0.9595, 0.8422], ["Ti", 0.9844, 0.5648, 0.7917], ["Ti", 0.5541, 0.0004, 0.826], ["N", 0.7437, 0.3059, 0.7351], ["Ti", 0.9749, 0.0274, 0.7537], ["Ti", 0.1513, 0.9226, 0.9331], ["O", 0.4564, 0.4802, 0.8968], ["O", 0.1958, 0.8465, 0.6019], ["N", 0.9982, 0.4998, 0.9623], ["Sr", 0.4747, 0.0725, 0.6903], ["O", 0.9992, 0.8084, 0.6681], ["N", 0.0478, 0.5746, 0.7533], ["Ti", 0.3297, 0.0147, 0.6151], ["O", 0.5423, 0.348, 0.7766], ["O", 0.6703, 0.5969, 0.648], ["Sr", 0.9563, 0.7405, 0.722], ["O", 0.5237, 0.9294, 0.719], ["Ti", 0.6831, 0.2222, 0.622], ["Sr", 0.8431, 0.828, 0.9325], ["O", 0.9224, 0.3345, 0.9141], ["N", 0.3346, 0.9501, 0.9163], ["O", 0.5853, 0.8443, 0.828], ["N", 0.631, 0.1118, 0.8538], ["N", 0.1558, 0.3203, 0.6041], ["O", 0.8439, 0.1806, 0.963], ["N", 0.5352, 0.2601, 0.913], ["Sr", 0.4362, 0.6283, 0.9337], ["O", 0.3133, 0.682, 0.9658], ["Ti", 0.4522, 0.43, 0.795], ["N", 0.0728, 0.7339, 0.8127]]}, "definitions": "The barrier for holes is the channel's valence edge less the insulator's, and that for electrons is the insulator's conduction edge less the channel's. By our own rule, the glass's valence edge passes over one filled level for every 20 anions, which in oxides usually puts it 0.2 to 0.7 eV under the highest, and with nitrogen can put it further. Its conduction edge passes over up to as many empty levels that are spread over fewer than ten atoms.", "run_times": ["r²SCAN and HSE06 on the channel's crystal (4 atoms): 11 s on 16 vCPUs (Intel Xeon).", "melt, quench and vibrations of the glass with PET-MAD, 6 runs (106 atoms): 2,241 to 2,331 s each on 4 vCPUs (AMD EPYC).", "r²SCAN relaxation of the glass in the DFT code, 6 runs (106 atoms): 180 to 660 s each on 16 vCPUs (AMD EPYC, Intel Xeon).", "levels of the glass in the DFT code, once with HSE06 and twice with dielectric-dependent PBE0, 6 runs (106 atoms): 313 to 678 s each on 16 vCPUs (AMD EPYC, Intel Xeon).", "melt and quench of the insulator on the channel with PET-MAD, 10 runs (291 atoms): 719 to 1,641 s each on 16 vCPUs (AMD EPYC, Intel Xeon).", "r²SCAN relaxation of the stack in the DFT code, 10 runs (381 atoms): 580 to 1,296 s each on 16 vCPUs (AMD EPYC, Intel Xeon)."]}